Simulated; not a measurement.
{"formula": "Ca4SiBi", "space_group": "C2/c", "property": "plasma frequency and Fermi velocity", "method": {"name": "r²SCAN", "program": "The DFT code and BoltzTraP2 26.3.1", "known_error": "In our tests on 28 metals, its plasma frequencies missed the measured ones by 13% in the median and were mostly too high, most of all in the magnets Fe and FeSn, at 1.7 and 2.6 times the measured."}, "notes": ["BoltzTraP2 interpolated the bands from 9014 irreducible k-points. The sums over the Fermi surface are at 300 K, without spin–orbit coupling. The plasma frequency is Drude's, unscreened. All electrons are taken to have one mean free path λ, which isn't calculated. Correlations that make electrons heavier are left out.", "These are the figures of the magnetic order that is given, and can change much with that order."], "caution": "Some of these results are doubtful; see the notes after them.", "structure": {"cell": {"a": 9.57, "b": 13.833, "c": 6.751, "beta": 120.89}, "sites": [["Ca", "8f", 0.1141, 0.1731, 0.0916], ["Ca", "8f", 0.2109, 0.4352, 0.2946], ["Si", "4e", 0, 0.9986, 0.25], ["Bi", "4e", 0, 0.6353, 0.25]], "relaxed_in": "r²SCAN", "starting_structure": "a calculated one from the Alexandria database"}, "values": {"plasma_frequency_eV": 2.02, "rms_fermi_velocity_1e5_m_per_s": 4.68, "resistivity_times_mean_free_path_1e-16_ohm_m2": 64.6, "lowest_plasma_frequency_eV": 0.5, "highest_plasma_frequency_eV": 3.39, "resistivity_times_mean_free_path_along_best_axis_1e-16_ohm_m2": 24.4, "resistivity_times_mean_free_path_along_worst_axis_1e-16_ohm_m2": 538, "spin_polarisation_of_current_percent": -10}, "ground_state": {"method": "r²SCAN", "program": "dft", "energy_above_hull_meV_per_atom": 93, "magnetic_order": "ferromagnetic"}, "notes_on_the_results": {"notes": ["The plasma frequency is 3.39 eV along c, 0.69 normal to the bc plane and 0.50 along b, with a root mean square of 2.02.", "The resistivity times λ is 24.4 × 10⁻¹⁶ Ω m² at 2° from c, 283 at 2° from the normal to the bc plane and 538 along b, with a harmonic mean of 64.6.", "The mean plasma frequency is 1.36 eV for the majority spin and 1.49 eV for the minority spin, which add in squares. In these sums the two spins have 0.04 and 0.19 states per eV and atom, with root-mean-square velocities of 7.48 and 3.82 × 10⁵ m/s. With one relaxation time, the current's spin polarisation is 10%, in favour of the minority spin.", "Its free electrons move almost only along one direction. Such a metal often opens a gap by a Peierls distortion, which needs a larger cell or less symmetry than the relaxation allows.", "The remaining notes are on the crystal's structure and ground state.", "DFT often gives a metal weak moments that the real one lacks, so this one's may not be real."]}, "run_times": {"this_property": ["r²SCAN single point with band energies, 23 runs (12 atoms, 240 k-points, spin-polarised): from 46 s (bands at 320 k-points) to 3.2 min (bands at 1,002 k-points) on 16 vCPUs, summing to 48 min.", "BoltzTraP2, band interpolation and Boltzmann transport, 4 runs (12 atoms): from 4 s (9 bands, 172 irreducible k-points) to 9 s (10 bands, 1,177 irreducible k-points) on 4 vCPUs, summing to 22 s.", "BoltzTraP2, band interpolation and Boltzmann transport, 2 runs (12 atoms, 10 bands): 32 s (3,422 irreducible k-points) and 3.8 min (9,014 irreducible k-points) on 32 vCPUs.", "Together these used 15 vCPU-hours."]}}